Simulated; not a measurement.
{"formula": "TlAl3(BO3)4", "space_group": "R32", "property": "electric field gradients and quadrupole couplings", "method": {"name": "r²SCAN", "program": "dft", "known_error": "In our tests on 74 crystals, 83 quadrupole couplings of various elements lay typically 10% from the measured ones, and within 25% four times in five, though small ones can be far off."}, "notes": ["The gradients are for atoms at rest. Vzz is the tensor's principal value of largest size. A coupling is the size of eQVzz/h, for the isotope's tabulated quadrupole moment Q (Stone, IAEA, INDC(NDS)-0833, 2021). A site's number counts its element's sites in the structure's order.", "Spin–orbit coupling is left out, which can move the gradients at and beside Tl. In our tests it moved some heavy elements' by next to nothing, and Bi's in Bi₂Se₃ by over half.", "We haven't compared a gradient at Tl with measurement, so the known error doesn't cover it.", "The remaining notes are on the crystal's structure and ground state.", "The gap in r²SCAN is typically 20 to 30% too narrow, by our tests."], "values": {"sites": {"Tl": {"Vzz_1e21_V_per_m2": -6.09, "asymmetry": 0.0}, "Al": {"Vzz_1e21_V_per_m2": -0.31, "asymmetry": 0.53, "Vzz_axis": "at 48° to its shortest bond (to O)", "isotope": "27Al", "quadrupole_coupling_size_MHz": 1.1, "highest_NQR_line_MHz": 0.315}, "B1": {"Vzz_1e21_V_per_m2": 2.98, "asymmetry": 0.0, "isotope": "11B", "quadrupole_coupling_size_MHz": 2.92, "highest_NQR_line_MHz": 1.46}, "B2": {"Vzz_1e21_V_per_m2": 2.83, "asymmetry": 0.02, "isotope": "11B", "quadrupole_coupling_size_MHz": 2.78, "highest_NQR_line_MHz": 1.39}, "O1": {"Vzz_1e21_V_per_m2": -7.02, "asymmetry": 0.79, "isotope": "17O", "quadrupole_coupling_size_MHz": 4.35, "highest_NQR_line_MHz": 1.19}, "O2": {"Vzz_1e21_V_per_m2": -8.28, "asymmetry": 0.67, "isotope": "17O", "quadrupole_coupling_size_MHz": 5.12, "highest_NQR_line_MHz": 1.43}, "O3": {"Vzz_1e21_V_per_m2": -8.03, "asymmetry": 0.32, "isotope": "17O", "quadrupole_coupling_size_MHz": 4.97, "highest_NQR_line_MHz": 1.46}}}, "structure": {"cell": {"a": 9.303, "c": 7.169}, "sites": [["Tl", "3a", 0, 0, 0], ["Al", "9d", 0.557, 0, 0], ["B", "3b", 0, 0, 0.5], ["B", "9e", 0.4454, 0, 0.5], ["O", "9e", 0.5923, 0, 0.5], ["O", "9e", 0.8516, 0, 0.5], ["O", "18f", 0.0332, 0.2184, 0.1862]], "relaxed_in": "r²SCAN", "starting_structure": "a calculated one from the Alexandria database"}, "ground_state": {"method": "r²SCAN", "program": "dft", "energy_above_hull_meV_per_atom": 0, "magnetic_order": "none"}, "notes_on_the_results": {"notes": ["By Löwdin's projections, Al's p orbital along the axis of Vzz holds 0.42 electrons, and the two across it 0.39 each on average. These counts move charge from anions to cations, so they compare only between sites with like neighbours, and to about 0.03 electron. In our tests an imbalance of under 0.2 electron followed the gradient poorly."]}, "run_times": {"this_property": ["r²SCAN single point with electric field gradients (20 atoms, 208 k-points): 23 s on 4 vCPUs (Intel Xeon).", "r²SCAN single point (20 atoms, 208 k-points): 34 s on 4 vCPUs (Intel Xeon).", "Together these used 3.8 vCPU-minutes."]}}